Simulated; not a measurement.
{"formula": "Bi2CoTiO6", "space_group": "R3", "property": "magnetic ground state among collinear orders", "method": {"name": "r²SCAN+U (U = 2.3 eV on Co and 1.4 eV on Ti)", "program": "dft", "known_error": "On oxides and halides with a U in our tests, it told rightly whether a magnet has a net moment or is an antiferromagnet in 158 of 184, missed measured ordered moments by 0.3 μB on average, and gave an order to 10 of 11 that really have none. Its competing phases and elements may have used one too. Put on one zero, their energies agreed within 0.13 meV per atom in nine of ten, but about one magnetic run in fifty ended in another state."}, "notes": ["The moments are spins alone, and a site's is that within a sphere whose radius is about 0.4 of its atom's shortest bond.", "A label such as O1 counts that element's sites, in the structure's order.", "The values with spin–orbit coupling rest on a further run, with no atom moved and the spins started along c. All the others leave it out.", "In our tests on oxides, the gap in r²SCAN with a U missed measured ones by 0.5 eV on average, and was about as often too wide as too narrow.", "With spin–orbit coupling a gap in r²SCAN+U is usually too narrow, so it needn't be nearer the real one than the gap without."], "caution": "Some of these results are doubtful; see the notes after them.", "values": {"magnetic_order": "antiferromagnetic", "kind_of_order_is_decided_in_this_method": true, "net_moment_μB_per_formula_unit": 0.0, "site_moments_μB": {"Co": [2.58, -2.58], "O1": [0.04, -0.04]}, "with_spin_orbit": {"sizes_of_spin_moments_μB": {"Co": 2.58}}, "without_it_on_the_same_k_points": {"sizes_of_spin_moments_μB": {"Co": 2.58}}, "list_of_orders": [{"order": "the ground state's order (spins opposed in none of the Co–Co pairs at 5.61 Å and all at 5.67 Å)", "energy_meV_per_magnetic_atom": -0.6}, {"order": "spins opposed in 2/3 of the Co–Co pairs at 5.61 Å and 1/3 at 5.67 Å", "energy_meV_per_magnetic_atom": -0.3}, {"order": "parallel spins", "energy_meV_per_magnetic_atom": 0}, {"order": "spins opposed in 2/3 of the Co–Co pairs at 5.61 Å and 2/3 at 5.67 Å", "energy_meV_per_magnetic_atom": 0.7}]}, "structure": {"cell": {"a": 5.615, "c": 13.967}, "sites": [["Bi", "3a", 0, 0, 0], ["Bi", "3a", 0, 0, 0.4952], ["Co", "3a", 0, 0, 0.7211], ["Ti", "3a", 0, 0, 0.2188], ["O", "9b", 0.1006, 0.7342, 0.7835], ["O", "9b", 0.1029, 0.337, 0.2808]], "relaxed_in": "r²SCAN+U (U = 2.3 eV on Co and 1.4 eV on Ti)", "starting_structure": "a calculated one from the Alexandria database"}, "ground_state": {"method": "r²SCAN+U", "program": "dft", "energy_above_hull_meV_per_atom": 22}, "notes_on_the_results": {"notes": ["By their coarse meshes of k-points, the list's energies can be several meV off.", "Spins are parallel out to 5.61 Å, and opposed in all of the Co–Co pairs at 5.67 Å and in all at 7.98 Å. The spins form alternating (001) layers, 4.7 Å apart.", "This is the lowest state found from five collinear starts. The list's distances and energies, per Co, are from rougher runs with fewer k-points, on the structure relaxed from parallel spins. With the full k-points, and relaxed only where that promised a gain, this state lies 0.6 meV per Co below parallel spins. Relaxing this order promised next to no gain, so its structure is the one to which the parallel start relaxed. The list leaves out the state without moments, which lies at +2498.", "The electrons with a U may settle in several states, and this is the lowest that a search found in this cell."]}}